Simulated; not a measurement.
{"formula": "MnF4", "space_group": "P2_1/c", "property": "one free layer's structure and bands, and the energy to peel it off the crystal", "method": {"name": "r²SCAN+U+rVV10 (U = 1.7 eV on Mn), with HSE06 for the gap that is marked so", "program": "dft", "known_error": "Layers with moments or a Hubbard U are all but untested against measurement, and in our tests of r²SCAN+rVV10 on others its exfoliation energies lay within the wide scatter of measurements for three crystals and 35% under the one measurement for a fourth, the gaps of 11 monolayers were on average a fifth narrower than tunnelling spectra give on a substrate (which itself narrows them), and the ionisation energies of three dichalcogenides were within 0.15 eV of the usual values on a substrate, so that with the narrow gaps their affinities came out 0.4 to 0.6 eV too large, while wide-gap BN's ionisation energy was 1.5 eV too small. Those tests were all without HSE06."}, "notes": ["X lies along the layer's a, and Y along its b.", "The layer's gap and levels depend on the Hubbard U, and on the program: in our tests on three such layers, two programs' gaps differed by 0.03 to 0.5 eV.", "The layer's values leave out spin–orbit coupling.", "The free layer keeps the order of spins that it has within the crystal, and no other was tried.", "The shortest contact between the crystal's layers is F–F.", "The layer was relaxed with about 14 Å of vacuum between its images, keeping its symmetry, and wasn't tested for distortions or unstable vibrations. Its cell is converged to about 0.3% by its stress, with any steps made between relaxations in fixed cells.", "The space group and the ground state are the bulk crystal's, as are the sizes of the errors in the later notes, though their warnings about the method hold for the layer too.", "The remaining notes are on the crystal's structure and ground state.", "In our tests on five chlorides and bromides, the gap in r²SCAN with a U was up to 1.5 eV too narrow. We have tested no fluoride, whose gap may be several eV too narrow.", "r²SCAN+U+rVV10 can choose the wrong magnetic order, or give one to a crystal that really has none."], "caution": "Some of these results are doubtful; see the notes after them.", "structure": {"free_layer": {"layer_group_in_its_standard_setting": "p2_1/b11", "cell": {"a": 4.712, "b": 9.364, "gamma": 90.0}, "columns": ["element", "x", "y", "height_Å", "moment_within_its_sphere_μB"], "atoms": [["Mn", 0.0267, 0.3656, -0.759, 2.35], ["Mn", 0.4733, 0.8656, -0.759, -2.35], ["Mn", 0.5267, 0.1344, 0.759, -2.35], ["Mn", 0.9733, 0.6344, 0.759, 2.35], ["F", 0.6303, 0.7936, -2.135, -0.07], ["F", 0.8697, 0.2936, -2.135, 0.07], ["F", 0.1823, 0.9292, -1.582, -0.06], ["F", 0.3177, 0.4292, -1.582, 0.06], ["F", 0.6552, 0.0408, -0.87, -0.01], ["F", 0.8448, 0.5408, -0.87, 0.01], ["F", 0.2094, 0.1982, -0.323, 0.01], ["F", 0.2906, 0.6982, -0.323, -0.01], ["F", 0.7094, 0.3018, 0.323, -0.01], ["F", 0.7906, 0.8018, 0.323, 0.01], ["F", 0.1552, 0.4592, 0.87, 0.01], ["F", 0.3448, 0.9592, 0.87, -0.01], ["F", 0.6823, 0.5708, 1.582, 0.06], ["F", 0.8177, 0.0708, 1.582, -0.06], ["F", 0.1303, 0.7064, 2.135, 0.07], ["F", 0.3697, 0.2064, 2.135, -0.07]], "relaxed_in": "r²SCAN+U+rVV10 (U = 1.7 eV on Mn)"}, "bulk_crystal": {"cell": {"a": 5.308, "b": 4.704, "c": 9.39, "beta": 93.54}, "sites": [["Mn", "4e", 0.1422, 0.0254, 0.3706], ["F", "4e", 0.0613, 0.207, 0.2003], ["F", "4e", 0.163, 0.6566, 0.0463], ["F", "4e", 0.2988, 0.1838, 0.9391], ["F", "4e", 0.402, 0.6344, 0.8087]], "relaxed_in": "r²SCAN+U+rVV10 (U = 1.7 eV on Mn)", "starting_structure": "a guess, made by putting other elements into another crystal's structure, and relaxing or resizing it with learned potentials"}}, "values": {"exfoliation_energy_meV_per_Å2": 15.7, "exfoliation_energy_meV_per_atom": 35, "layer_band_gap_eV": 2.91, "layer_gap_is_direct": null, "layer_least_direct_gap_eV": 2.93, "layer_least_direct_gap_at": "Y", "layer_band_gap_hse06_eV": 4.57, "layer_ionisation_energy_eV": 10.56, "layer_electron_affinity_eV": 7.65, "layer_magnetic_order": "antiferromagnetic", "layer_thickness_between_outermost_nuclei_Å": 4.27, "layer_strain_when_freed_percent": {"least": -0.3, "greatest": 0.2}, "layer_spacing_in_the_crystal_Å": 5.3, "shortest_contact_between_layers_Å": 2.82}, "ground_state": {"method": "r²SCAN+U+rVV10", "program": "dft", "energy_above_hull_meV_per_atom": 17, "magnetic_order": "antiferromagnetic"}, "notes_on_the_results": {"notes": ["The layer's gap comes out indirect, with its valence top at X and its conduction bottom at Y, but by under 0.1 eV, too little for the method to settle.", "In HSE06, by the DFT code, at the same positions and without spin–orbit coupling, the layer's gap is 4.57 eV. The crystal's gap in HSE06 is 4.48 eV.", "The remaining notes are on the crystal's structure and ground state.", "The crystal's relaxation moved far from the starting structure.", "The crystal lies 17 meV per atom above another structure of this formula, one from the Materials Project in space group I4_1/a."]}, "run_times": {"this_property": ["r²SCAN+U+rVV10 single point, 11 runs (spin-polarised): from 10 s (20 atoms, 15 k-points, cell with vacuum) to 43 s (40 atoms, 45 k-points) on 16 vCPUs (AMD EPYC), summing to 5.0 min.", "r²SCAN+U+rVV10 relaxation in a fixed cell, 5 runs (20 atoms, 15 k-points, spin-polarised, cell with vacuum): from 20 s to 23 s (both of those: 5 steps) on 16 vCPUs (AMD EPYC), summing to 1.8 min.", "r²SCAN+U+rVV10 single point with band energies, 2 runs (20 atoms, 15 k-points, spin-polarised, cell with vacuum): 42 s (bands at 54 k-points) and 64 s (bands at 92 k-points) on 16 vCPUs (AMD EPYC).", "HSE06 single point with band energies, 2 runs (spin-polarised): 43 s (20 atoms, 8 k-points, bands at 1 k-point, cell with vacuum) and 46 s (40 atoms, 18 k-points, bands at 3 k-points) on 32 vCPUs (AMD EPYC).", "Together these used 3.1 vCPU-hours."]}}